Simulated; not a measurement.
{"what": "The least recoil energy that knocks W off a surface, as in sputtering and in the ion step of plasma atomic layer etching", "surface": "W(110), with half a layer of O in threefold hollows (2×1)", "kick": "It's given to the W atom, along the outward normal.", "series": "Other records change the material, its ending, the modifier, its coverage, the kicked atoms or the angle.", "method": "Born–Oppenheimer molecular dynamics in plane-wave PAW DFT, with r²SCAN in VASP, a cutoff of 400 eV and no dipole correction. It has a shifted 2×2 mesh, Gaussian smearing of 0.2 eV, whose free energy it follows, and the PAW files O and W.", "search": "The kicked atoms are given one common velocity, and the rest start still, at 0 K. Velocity Verlet moves them on VASP's forces, with no thermostat and a time step that keeps each move under about 0.1 Å. As bonds stretch, the electrons are solved again from spin-polarised starts, and a lower state is taken. A trial near the threshold then goes back to about where that state became the lower. The energy that it still gains is added to the outward motion of the kicked atoms and their ligands. A trial ends once the leading atom has turned back, or has come clear, with whatever it carries, by 2.5 Å more than the covalent radii's sum and at least 4 Å, or by 0.8 Å less once it's over the whole slab and pulled by under 0.2 eV/Å. One that does neither in 1.6 ps or 700 steps, or that nears the slab's next image, counts as not leaving. One that is clear counts as leaving if it has energy to spare. That is its kinetic energy along the normal, less the binding that remains and the numerical drift of the total energy, of which a hot molecule, or one with atoms that weren't kicked, is charged only its rise's share. The binding comes from the slab and the fragment calculated apart, each neutral and as it stands. Kicks are tried until one that takes it off and one that doesn't lie within 6%. That assumes that a stronger kick never does less, which can fail where the atom runs into others or can take them with it. Where that seemed likely, a weaker kick was tried too.", "limits": "This is one site and one direction, and counts only the first flight. What leaves is taken to be neutral, and the electrons stay in their lowest state that was found. Their total spin is free to change, which a real flight may be too quick for, and would then cost more. There are no vibrations, which would spread the threshold, and no spin–orbit coupling, which would lower it for a heavy open-shell atom. It isn't the ion energy at which sputtering begins, since an ion passes on only part of its energy, and that has to be turned outwards.", "check_against_measurements": "Three thresholds in r²SCAN were checked against electron-beam damage. A threshold's largest part is the energy to free an atom, which was checked by 24 elements' cohesive energies, without zero-point or spin–orbit terms. In r²SCAN those are a mean of 0.36 eV (6%) off, and the differences between elements 0.51 eV (25%), of which 94% have the right sign. The three thresholds meet the marks that were set beforehand, but those differences miss theirs, of 20%, so a comparison between elemental solids is rough. W's own cohesive energy is 8.06 eV, 9.4% under the measured one (Kittel, 2005). Its bonds to other elements weren't checked.", "slab": "W₆₄O₈, over 113 Å². The slab was cut from the bulk crystal, with 4 atomic layers. The lowest 2 are held at the bulk's places. Its lattice is r²SCAN+rVV10's, from our DFT code. Its free atoms were relaxed in r²SCAN in VASP, to a largest force of 0.02 eV/Å.", "threshold_in_r²SCAN": {"eV": 13.9, "between_eV": [13.49, 14.23], "found": "as the middle of those two kicks, to within 2.7%", "the_W_leaves_just_above_it_as": "W", "ratio_to_the_frozen_removal_energy": 1.22}, "the_kicked_atoms": {"about": "In r²SCAN, before the kick. Bonds are judged by distance, up to 1.25 times the covalent radii's sum, but none is counted between a compound's cations, and only one for an H on a non-metal. Bader's charges scatter by about 0.1 e between like atoms.", "kicked_mass_Da": 183.8, "depth_of_the_W_under_the_highest_atom_Å": 1.14, "bonds_to_the_rest_Å": {"W–W": [2.61, 2.71, 2.74, 2.74, 2.76, 2.87, 3.13, 3.14, 3.18, 3.19], "W–O": [2.05, 2.06]}, "in_the_way": "Going straight, a kicked W would pass 1.71 Å from O 64. They're 2.05 Å apart at rest, and their covalent radii sum to 2.28. So it probably has to squeeze past, and the threshold may not be a measure of its bonds alone.", "Bader_charges_e": {"the_kicked_W": 0.59, "mean_of_the_atoms_that_hold_it": {"O": -1.04, "W": 0.28}}}, "frozen_removal_energy": {"about": "The energy to take the kicked atoms far away with every atom frozen, theirs and the slab's, as single points on the r²SCAN structure. The slab and the free atoms are each neutral, and each the lowest that a few starting spins led to. The other methods start from r²SCAN's electronic states, and only rVV10 has long-range dispersion. Nothing relaxes, so it's more than a desorption energy.", "eV": {"r²SCAN": 11.38, "r²SCAN+rVV10": 11.8, "PBEsol": 12.62, "RPBE": 10.36}, "the_methods": "agree that it costs energy", "spread_eV": 2.26, "spread_%_of_r²SCAN's": 19.8, "moments_in_r²SCAN_μB": {"free W": 6, "the slab that is left": 0.04}, "note": "That is r²SCAN's lowest state of the free atom, but the real one's has 4 unpaired electrons, by ASE's table."}, "trials_in_r²SCAN": [{"kick_eV": 13.49, "outcome": "the W turned back", "after_fs": 520, "steps_calculated": 180, "highest_rise_Å": 4.39, "gained_by_changes_of_spin_state_eV": 0.02, "drift_of_the_total_energy_%_of_the_kick": -0.2}, {"kick_eV": 14.23, "outcome": "W leaves", "after_fs": 316, "steps_calculated": 113, "highest_rise_Å": 5.03, "kinetic_energy_along_the_normal_eV": 0.46, "binding_that_remains_eV": 0.18, "spare_eV": 0.29, "gained_by_changes_of_spin_state_eV": 0.02, "drift_of_the_total_energy_%_of_the_kick": -0.1}, {"kick_eV": 15.04, "outcome": "W leaves", "after_fs": 256, "steps_calculated": 93, "highest_rise_Å": 5.08, "kinetic_energy_along_the_normal_eV": 1.2, "binding_that_remains_eV": 0.2, "spare_eV": 1.02, "gained_by_changes_of_spin_state_eV": 0.02, "drift_of_the_total_energy_%_of_the_kick": -0.1}, {"kick_eV": 16.23, "outcome": "W leaves", "after_fs": 203, "steps_calculated": 76, "highest_rise_Å": 4.88, "kinetic_energy_along_the_normal_eV": 2.26, "binding_that_remains_eV": 0.24, "spare_eV": 2.07, "gained_by_changes_of_spin_state_eV": 0.02, "drift_of_the_total_energy_%_of_the_kick": -0.3}], "the_slowest_flight_that_left": {"about": "In r²SCAN, after the kick of 14.23 eV. The rise, the kinetic energy and the pull are along the normal, for the centre of mass of the kicked atoms with any ligands that hung on them, less any that have broken away. Their moment is that within the PAW spheres, which hold only part of it.", "columns": ["fs", "rise_Å", "kinetic_energy_eV", "the_cell's_potential_energy_eV", "pull_back_eV_per_Å", "moment_μB"], "rows": [[14.84, 0.56, 12.11, 1.73, 5.45, 0.0], [27.92, 1.0, 10.17, 3.28, 3.11, 0.86], [44.95, 1.54, 8.68, 5.2, 2.9, 2.17], [62.92, 2.05, 6.92, 5.87, 3.74, 2.42], [80.92, 2.51, 5.25, 7.74, 3.89, 2.66], [104.92, 3.0, 3.02, 10.05, 4.11, 3.63], [139.83, 3.52, 1.49, 11.27, 2.17, 4.14], [184.65, 4.01, 0.91, 11.87, 1.0, 4.37], [244.14, 4.51, 0.57, 11.56, 0.32, 4.49], [313.14, 5.01, 0.46, 11.86, 0.12, 4.52]], "hardest_pull_eV_per_Å": 5.55, "at_a_rise_of_Å": 0.47, "as_W_comes_clear": {"angle_from_the_normal_deg": 40, "kinetic_energy_of_its_sideways_motion_eV": 0.32, "kinetic_energy_of_the_slab_eV": 1.52, "largest_move_of_an_atom_of_the_slab_Å": 0.84}}, "least_energy_of_a_particle_that_could_give_the_kick": {"about": "By the kinematics of one elastic head-on collision, from the r²SCAN threshold. They hold only for one direct hit from behind the atom, as by an electron that has crossed a thin foil, and aren't thresholds for a plasma's ions.", "an_ion_eV": {"He": 166.0, "Ne": 38.9, "Ar": 23.6, "Kr": 16.1, "Xe": 14.3}, "an_electron_keV": 692.0}, "tests_of_the_method": {"The frozen removal energy in r²SCAN on a Γ-centred 3×3 mesh": {"eV": 11.56, "difference_eV": 0.17, "difference_%": 1.5}}, "structure": {"about": "In Å, with atoms counted from 0.", "cell": [[10.951, 0.0, 0.0], [-3.65, 10.325, 0.0], [0.0, 0.0, 21.9]], "symbols": ["W", "W", "W", "W", "W", "W", "W", "W", "W", "W", "W", "W", "W", "W", "W", "W", "W", "W", "W", "W", "W", "W", "W", "W", "W", "W", "W", "W", "W", "W", "W", "W", "W", "W", "W", "W", "W", "W", "W", "W", "W", "W", "W", "W", "W", "W", "W", "W", "W", "W", "W", "W", "W", "W", "W", "W", "W", "W", "W", "W", "W", "W", "W", "W", "O", "O", "O", "O", "O", "O", "O", "O"], "positions": [[0.913, 1.291, 2.0], [0.0, 3.872, 2.0], [-0.913, 6.453, 2.0], [-1.825, 9.034, 2.0], [3.65, 1.291, 2.0], [2.738, 3.872, 2.0], [1.825, 6.453, 2.0], [0.913, 9.034, 2.0], [6.388, 1.291, 2.0], [5.476, 3.872, 2.0], [4.563, 6.453, 2.0], [3.65, 9.034, 2.0], [9.126, 1.291, 2.0], [8.213, 3.872, 2.0], [7.301, 6.453, 2.0], [6.388, 9.034, 2.0], [1.825, 2.581, 4.235], [0.913, 5.162, 4.235], [0.0, 7.744, 4.235], [2.738, 0.0, 4.235], [4.563, 2.581, 4.235], [3.65, 5.162, 4.235], [2.738, 7.744, 4.235], [5.476, 0.0, 4.235], [7.301, 2.581, 4.235], [6.388, 5.162, 4.235], [5.476, 7.744, 4.235], [8.213, 0.0, 4.235], [-0.913, 2.581, 4.235], [-1.825, 5.162, 4.235], [-2.738, 7.744, 4.235], [0.0, 0.0, 4.235], [2.718, 3.888, 6.457], [1.805, 6.469, 6.458], [0.893, 9.051, 6.457], [3.63, 1.307, 6.458], [5.466, 3.883, 6.503], [4.553, 6.464, 6.504], [3.641, 9.045, 6.503], [6.379, 1.302, 6.504], [8.194, 3.888, 6.457], [7.281, 6.469, 6.458], [6.368, 9.051, 6.457], [9.106, 1.307, 6.458], [-0.009, 3.883, 6.503], [-0.922, 6.464, 6.504], [-1.834, 9.045, 6.503], [0.903, 1.302, 6.504], [3.543, 5.25, 8.65], [2.631, 7.832, 8.649], [5.369, 0.087, 8.65], [4.456, 2.669, 8.649], [6.414, 5.128, 8.712], [5.502, 7.71, 8.712], [4.589, 10.291, 8.712], [7.327, 2.548, 8.712], [9.019, 5.25, 8.65], [8.107, 7.832, 8.649], [10.844, 0.087, 8.65], [9.932, 2.669, 8.649], [0.938, 5.128, 8.712], [0.026, 7.71, 8.712], [-0.887, 10.291, 8.712], [1.852, 2.548, 8.712], [4.99, 6.066, 9.851], [4.078, 8.647, 9.851], [6.815, 0.904, 9.851], [5.903, 3.485, 9.851], [-0.486, 6.066, 9.851], [-1.398, 8.647, 9.85], [1.34, 0.904, 9.851], [0.428, 3.485, 9.851]], "held_atoms": [0, 1, 2, 3, 4, 5, 6, 7, 8, 9, 10, 11, 12, 13, 14, 15, 16, 17, 18, 19, 20, 21, 22, 23, 24, 25, 26, 27, 28, 29, 30, 31], "kicked_atoms": [52], "direction_of_the_kick": [0, 0, 1], "moves_of_over_0.2_Å_by_the_end_of_the_trial_at_14.23_eV": {"W 52": [-0.05, -1.16, 5.03], "W 56": [0.09, 0.18, -0.25], "O 64": [-0.7, 0.46, -0.09], "O 66": [-0.03, -0.29, 0.04], "O 67": [0.08, -0.37, 0.01]}}, "run_times": ["r²SCAN relaxation in VASP (72 atoms): 1,340 s on 32 vCPUs (AMD EPYC).", "single point in VASP (r²SCAN), 7 runs (71 to 72 atoms): 288 to 776 s each on 32 vCPUs (AMD EPYC, Intel Xeon).", "single points of a free atom or molecule in VASP, in several spin states (r²SCAN) (1 atoms): 588 s on 16 vCPUs (AMD EPYC).", "a leg of a r²SCAN trajectory in VASP, 24 runs (72 atoms): 1,896 to 10,189 s each on 32 vCPUs (AMD EPYC, Intel Xeon).", "single points in VASP (r²SCAN, r²SCAN+rVV10, PBEsol, RPBE), 2 runs (71 to 72 atoms): 558 to 963 s each on 32 vCPUs (AMD EPYC, Intel Xeon).", "single points of a free atom or molecule in VASP, in several spin states (r²SCAN, r²SCAN+rVV10, PBEsol, RPBE) (1 atoms): 1,094 s on 16 vCPUs (AMD EPYC).", "r²SCAN single point in VASP, with Bader's charges by critic2 (72 atoms): 254 s on 32 vCPUs (AMD EPYC)."]}